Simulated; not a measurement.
{"formula": "Lu2O3", "space_group": "Ia-3", "property": "the elastic constants, and the bulk, shear and Young's moduli, in HSE06+D3", "method": {"name": "small strains in HSE06, starting from the crystal as relaxed in HSE06+D3", "program": "dft", "run_in": "HSE06+D3", "as_run": ["The DFT code strained the relaxed crystal in HSE06+D3. Its stresses are corrected for a coarse k-mesh by runs of r²SCAN+rVV10."], "in_general": "The crystal is relaxed in HSE06, with D3 dispersion if its ground state is in HSE06+D3 or has layers, chains or molecules, and strained slightly along each independent direction, in its magnetic order. Each cell's atoms are relaxed on a coarse k-mesh, and r²SCAN's change of stress on a fine one corrects for that, except in magnetic, correlated or nearly gapless insulators. The moduli are Hill's means at 0 K. The DFT code relaxes the crystal and each strained cell's atoms, and gives the stresses. Our own scripts combine them and fit the constants."}, "notes": ["The DFT code strained the relaxed crystal in HSE06+D3. Its stresses are corrected for a coarse k-mesh by runs of r²SCAN+rVV10."], "values": {"bulk_modulus_in_HSE06+D3_in_GPa": 167, "shear_modulus_in_HSE06+D3_in_GPa": 76, "Young's_modulus_in_HSE06+D3_in_GPa": 198}, "structure": {"cell": {"a": 10.315}, "sites": [["Lu", "8a", 0, 0, 0], ["Lu", "24d", 0.2834, 0, 0.25], ["O", "48e", 0.0974, 0.1417, 0.63]], "relaxed_in": "HSE06+D3", "starting_structure": "a published one from the Crystallography Open Database, whose coordinates are uncertain"}, "notes_on_the_results": {"notes": ["Elastic constants in GPa (atoms relaxed under strains of about 1%): C₁₁ = 252, C₁₂ = 125, C₄₄ = 85.2.", "A polycrystal, by Hill's mean: bulk modulus 167 GPa, shear modulus 75.8 GPa, Young's modulus 198 GPa, Poisson's ratio 0.30.", "Held at HSE06+D3's lattice and not its own, and with its atoms relaxed, r²SCAN+rVV10 gives a bulk modulus of 170 GPa and a shear modulus of 74.7 GPa."]}, "run_times": {"this_calculation": ["r²SCAN+rVV10 relaxation in a fixed cell for the elastic constants, 3 runs (40 atoms, 32 k-points, 4 steps): 34 to 52 s each on 16 vCPUs, summing to 2.1 min.", "HSE06+D3 relaxation in a fixed cell for the elastic constants, 2 runs (40 atoms, 2×2×2 k-mesh, 3 steps): 40 to 60 s each on 16 vCPUs (AMD EPYC).", "r²SCAN+rVV10 single point for the elastic constants, 2 runs (40 atoms, 2×2×2 k-mesh): 20 to 21 s each on 4 vCPUs (AMD EPYC).", "r²SCAN+rVV10 single point for the elastic constants, 2 runs (40 atoms, 32 k-points): 15 to 23 s each on 16 vCPUs (AMD EPYC).", "Together these used 73 vCPU-minutes."]}}